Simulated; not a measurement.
{"formula": "La4ZnTe3", "space_group": "Cmmm", "property": "orbital make-up of the electronic states", "method": {"name": "r²SCAN+rVV10, with Löwdin's projections of the states", "program": "our DFT code", "known_error": "In our tests on 61 crystals, our DFT code and VASP agreed within 0.05 eV on a centre and 1 point on a share nine times in ten, but another choice of orbitals often changes a share by 10 to 60% of itself, and typically moves a centre by 0.1 eV, or by 0.3 for an early metal's d and 0.7 for a metal's p."}, "notes": ["Our DFT code projects the states on free atoms' orbitals, made orthogonal by Löwdin's method, and our own script averages over energy, so counts and shares are approximate.", "A shell's centre is the mean energy of the middle 80% of its filled states, over all its element's atoms, and its marks are the means around their 10% and 90% points. Its count includes its share of the bonds, so a formally empty shell has one too.", "In our tests against measurement (in arXiv:1505.05245 and arXiv:2007.11150), r²SCAN put the d states of Zn and Cd 1.6 to 3.2 eV too high.", "Energies are from the Fermi level, and states are counted down to −12 eV, or −17 for La 5d, Zn 3d, Te 5s and Te 5p. A shell may have gaps between its marks, so its centre is a mean and needn't be a level. Weight in a distant band can pull a mark far out, and the centre too.", "Densities of states are of both spins, and are converged to about 5%, except beside narrow peaks and in dips. Those at the Fermi level are averaged over about 0.1 eV, so beside a steep edge they take in its tail.", "The rest of the states lies in shells that aren't named, such as most elements' outer s, or in no orbital, as between the atoms. Most metals' empty p shells aren't projected on, so their neighbours' counts and shares take in part of that weight.", "The d shell of La is wide enough to take in part of the neighbours' states, so its weight in the filled states and at the Fermi level can be too high.", "The f shell of La is empty in the free atom, so its count is mixed in from other states, and its weight in the filled states and at the Fermi level depends much on the projection.", "These states are calculated without spin–orbit coupling, which would split Te 5p."], "structure": {"cell": {"a": 9.316, "b": 12.858, "c": 4.414}, "sites": [["La", "4g", 0.2628, 0, 0], ["La", "4j", 0, 0.2569, 0.5], ["Zn", "2c", 0.5, 0, 0.5], ["Te", "2d", 0, 0, 0.5], ["Te", "4e", 0.25, 0.25, 0]], "relaxed_in": "r²SCAN+rVV10", "starting_structure": "a calculated one from the Alexandria database"}, "values": {"filled_shells": {"La 5d": {"electrons_per_atom": 2.3, "centre_eV": -2.2, "lower_mark_eV": null, "upper_mark_eV": -0.2}, "La 4f": {"electrons_per_atom": 0.1, "centre_eV": -2.02, "lower_mark_eV": -4.6, "upper_mark_eV": -0.2}, "Zn 3d": {"electrons_per_atom": 9.9, "centre_eV": -6.97, "lower_mark_eV": -7.0, "upper_mark_eV": -6.9}, "Te 5s": {"electrons_per_atom": 1.6, "centre_eV": -11.91, "lower_mark_eV": -12.2, "upper_mark_eV": -11.7}, "Te 5p": {"electrons_per_atom": 4.4, "centre_eV": -3.65, "lower_mark_eV": -4.6, "upper_mark_eV": -3.0}}, "states_at_the_fermi_level_per_eV_per_atom": 0.49, "mean_states_per_eV_per_atom_in_ranges_from_the_fermi_level": {"−1.5 to 0 eV": 0.5, "−0.3 to 0 eV": 0.77, "0 to 0.3 eV": 0.51, "0 to 1.5 eV": 1.06}, "shares_at_the_fermi_level_percent": {"La 5d": 70, "La 4f": 10, "Te 5p": 5, "the rest": 14}, "states_at_the_fermi_level_per_eV_per_atom_of_its_element": {"La 5d": 0.69, "La 4f": 0.094, "Zn 3d": 0.009, "Te 5s": 0.005, "Te 5p": 0.071}}, "ground_state": {"method": "r²SCAN+rVV10", "program": "our DFT code", "energy_above_hull_meV_per_atom": 28, "magnetic_order": "none"}, "notes_on_the_results": {"notes": ["Part of La 5d lies far down, among the s bands, which pull its lower mark down to −6.7 eV, so that isn't given as a value.", "Within 1.5 eV of the Fermi level the density of states, per eV and atom and averaged over about 0.1 eV, is highest (4.13) at the upper end of that range. Unaveraged, it is under 0.002, as in a gap or a very light band, from about −2.43 to −1.08 eV."]}, "run_times": {"this_property": ["Our DFT code, r²SCAN+rVV10 single point with density of states (8 atoms, 200 k-points, 1,215-point k-mesh for the density of states): 32 s on 16 vCPUs (AMD EPYC)."]}}